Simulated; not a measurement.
{"formula": "K3NaP2O6F2", "space_group": "P-3m1", "property": "surface energy and band edges", "of": {"face": "(1 0 -1 0)", "termination": "half a plane of KNa, with 2 O at 0.92 Å beneath it as cut"}, "method": {"name": "r²SCAN on a slab, with HSE06 for the band edges that are marked so", "program": "dft", "known_error": "In our tests on ten faces, ionisation energies were on average 0.4 eV off in HSE06 and 0.8 in r²SCAN, and up to 1.1 and 1.7 too low (MgO), and seven faces' affinities 0.3 and 0.4 eV off on average, and up to 0.9 and 1.2; the surface energy is untested."}, "notes": ["The band edges are the crystal's own, and leave out the face's states in the gap.", "The cut leaves half of one plane on each side, and a face that ends in a whole plane can have very different values.", "The cut breaks 16.6 K–O (2.84 to 2.88 Å), 7.1 K–F (3.31 Å) and 7.1 Na–O (2.39 Å) bonds per nm², for the two new faces together.", "The slab is bare and stoichiometric. A learned potential (PET-OMat) chose its cut and starting positions, from which r²SCAN relaxed it, with its middle held. A reconstruction may have been missed.", "The remaining notes are on the crystal's structure and ground state.", "The gap in r²SCAN is typically 20 to 30% too narrow, by our tests."], "structure": {"cell": {"a": 5.73, "c": 7.349}, "sites": [["K", "1a", 0, 0, 0], ["K", "2d", "1/3", "2/3", 0.3317], ["Na", "1b", 0, 0, 0.5], ["P", "2d", "1/3", "2/3", 0.7554], ["O", "6i", 0.1857, 0.8143, 0.7063], ["F", "2d", "1/3", "2/3", 0.9772]], "relaxed_in": "r²SCAN", "starting_structure": "a measured one from the Crystallography Open Database", "slab": {"atoms": 140, "thickness_A": 24.8, "surface_cell": {"a": 7.35, "b": 11.46, "gamma": 90.0}}}, "values": {"surface_energy_J_per_m2": 0.45, "ionisation_energy_eV": 4.9, "electron_affinity_eV": -0.53, "ionisation_energy_hse06_eV": 5.75, "electron_affinity_hse06_eV": -0.76, "filled_surface_states_above_valence_top_eV": 0.12, "tensile_surface_stress_averaged_over_directions_N_per_m": -0.1, "outer_atoms_move_out_from_slab_middle_A": {"Na": -0.29, "K": -0.25}}, "ground_state": {"method": "r²SCAN", "program": "dft", "energy_above_hull_meV_per_atom": 0, "magnetic_order": "none"}, "notes_on_the_results": {"notes": ["The slab's lowest empty level lies 0.8 eV below the crystal's conduction band. It isn't counted as a state of the face, since it is bound by under 0.7 eV, if at all, and so probably spreads into the vacuum."]}, "run_times": {"this_property": ["The learned potential PET-OMat, first guess at the structure, which DFT may not use (14 atoms): 13 s on 4 vCPUs (AMD EPYC).", "The learned potential PET-OMat, screening and relaxations of candidate slabs, 3 runs (at most 128 atoms): from 2.5 min (1 face) to 7.8 min (12 faces) on 16 vCPUs (AMD EPYC), summing to 14 min.", "r²SCAN relaxation in a fixed cell, 6 runs (cell with vacuum): from 1.7 min (56 atoms, 6 k-points, 8 steps) to 22 min (140 atoms, 6 k-points, 7 steps) on 16 vCPUs (AMD EPYC), summing to 55 min.", "r²SCAN single point, 9 runs: from 8 s (28 atoms, 48 k-points) to 4.8 min (140 atoms, 6 k-points, cell with vacuum) on 16 vCPUs, summing to 11 min.", "r²SCAN single point, 2 runs (28 atoms): 20 s (30 k-points) and 20 s (36 k-points) on 4 vCPUs (AMD EPYC).", "r²SCAN single point with band energies, 2 runs (cell with vacuum): 90 s (84 atoms, 12 k-points, bands at 18 k-points) and 33 min (140 atoms, 6 k-points, bands at 17 k-points) on 16 vCPUs (AMD EPYC).", "r²SCAN single point with band energies (14 atoms, 36 k-points, bands at 1 k-point): 5 s on 4 vCPUs (AMD EPYC).", "HSE06 single point with band energies (14 atoms, 36 k-points, bands at 1 k-point): 25 s on 16 vCPUs (AMD EPYC).", "HSE06 single point, 2 runs (cell with vacuum): 15 min (56 atoms, 6 k-points) and 46 min (84 atoms, 4 k-points) on 16 vCPUs (AMD EPYC).", "Together these used 47 vCPU-hours.", "These runs were for 4 cuts of its faces together."]}}